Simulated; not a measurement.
{"formula": "HgCdTe2", "space_group": "I-42d", "property": "Bader charges", "method": {"name": "r²SCAN+rVV10, with Bader's analysis of the density", "program": "our DFT code", "known_error": "In our tests on over 100 crystals, our DFT code's and VASP's mean charges of an element differed by 0.01 e in the median, and by about 0.3 e at most, in perchlorates, where our DFT code's match a calculation with all the electrons."}, "notes": ["A Bader charge is not an oxidation state: in a salt it's usually smaller, and in an alloy it also counts how the atoms share the space.", "Our own script averages the atoms' charges, and gives any maximum of the density on a bond between two like atoms of a non-metal or metalloid to those atoms.", "The values leave out spin–orbit coupling.", "The remaining notes are on the crystal's structure and ground state.", "The ground state's two gaps alone don't show whether spin–orbit coupling has inverted the bands.", "With spin–orbit coupling a gap in r²SCAN+rVV10 is usually too narrow, unless the bands are inverted, so it needn't be nearer the real one than the gap without."], "caution": "The crystal's structure or ground state is in some doubt; see the notes after the results.", "structure": {"cell": {"a": 6.517, "c": 13.057}, "sites": [["Hg", "4a", 0, 0, 0], ["Cd", "4b", 0, 0, 0.5], ["Te", "8d", 0.251, 0.25, 0.125]], "relaxed_in": "r²SCAN+rVV10", "starting_structure": "a calculated one from the Open Quantum Materials Database"}, "values": {"mean_charges_e": {"Hg": 0.18, "Cd": 0.59, "Te": -0.39}, "mean_basin_volumes_Å3": {"Hg": 29.9, "Cd": 24.7, "Te": 42.0}}, "ground_state": {"method": "r²SCAN+rVV10", "program": "our DFT code", "energy_above_hull_meV_per_atom": 5, "magnetic_order": "none"}, "notes_on_the_results": {"notes": ["The remaining notes are on the crystal's structure and ground state.", "In r²SCAN+rVV10, a gap as narrow as this crystal's is often half the real one, or less."]}, "run_times": {"this_property": ["Our DFT code, r²SCAN+rVV10 single point with Bader charges (8 atoms, 147 k-points): 35 s on 4 vCPUs (AMD EPYC)."]}}